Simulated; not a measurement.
{"formula": "V5O9", "space_group": "P-1", "property": "relaxed structure and ground state", "method": {"name": "vdW-DF-cx", "program": "VASP 6.6.1", "in_general": "The crystal is relaxed with density functional theory in VASP, a plane-wave PAW code, using vdW-DF-cx, a nonlocal van der Waals functional, with spin. DFT starts from a learned potential's guess (PET-MAD or PET-OMat) where that lies near the starting structure, and from the starting structure too where the guess goes far. A few collinear magnetic orders are tried wherever a moment survives, and the relaxation keeps the starting symmetry unless such an order lowers it. All this is at 0 K, for perfectly ordered crystals, without zero-point energy, spin–orbit coupling or a Hubbard U. VASP gives the energies, forces and stresses, and our own optimiser moves the atoms and the cell, with the stress corrected for the finite cutoff.", "caveats": ["This functional's exchange is a GGA's, which makes a magnetic insulator's gap far too narrow, or closes it. In our test rev-vdW-DF2 gave NiCl₂ 1.0 eV, where HSE06 gave 4.2.", "The ground state's runs didn't search the filling of the open d or f shell, so a state of lower energy, perhaps with a gap, may have been missed."]}, "notes": ["This functional's exchange is a GGA's, which makes a magnetic insulator's gap far too narrow, or closes it. In our test rev-vdW-DF2 gave NiCl₂ 1.0 eV, where HSE06 gave 4.2."], "structure": {"cell": {"a": 5.445, "b": 6.99, "c": 8.326, "alpha": 69.15, "beta": 75.23, "gamma": 70.87}, "sites": [["V", "1a", 0, 0, 0], ["V", "1c", 0, 0.5, 0], ["V", "2i", 0.2843, 0.1714, 0.5796], ["V", "2i", 0.2805, 0.6746, 0.575], ["V", "2i", 0.3409, 0.6655, 0.2054], ["V", "2i", 0.345, 0.1614, 0.2055], ["O", "2i", 0.0271, 0.6876, 0.7598], ["O", "2i", 0.0638, 0.703, 0.4188], ["O", "2i", 0.0857, 0.6933, 0.0795], ["O", "2i", 0.2609, 0.9655, 0.1378], ["O", "2i", 0.2836, 0.9888, 0.8006], ["O", "2i", 0.3081, 0.9707, 0.459], ["O", "2i", 0.3755, 0.3505, 0.978], ["O", "2i", 0.4085, 0.3506, 0.3227], ["O", "2i", 0.4131, 0.3664, 0.6349]], "relaxed_in": "vdW-DF-cx", "starting_structure": "a measured one from the Crystallography Open Database", "before_relaxation": {"space_group": "P-1", "cell": {"a": 5.472, "b": 7.002, "c": 8.352, "alpha": 69.5, "beta": 75.09, "gamma": 71.01}, "sites": [["V", "1a", 0, 0, 0], ["V", "1c", 0, 0.5, 0], ["V", "2i", 0.2776, 0.1763, 0.5753], ["V", "2i", 0.2829, 0.6731, 0.5795], ["V", "2i", 0.3466, 0.6634, 0.203], ["V", "2i", 0.35, 0.1549, 0.208], ["O", "2i", 0.0272, 0.6879, 0.7593], ["O", "2i", 0.063, 0.7005, 0.4184], ["O", "2i", 0.085, 0.6939, 0.0793], ["O", "2i", 0.2566, 0.9657, 0.1373], ["O", "2i", 0.2822, 0.9892, 0.8004], ["O", "2i", 0.3109, 0.9667, 0.4596], ["O", "2i", 0.3743, 0.3509, 0.977], ["O", "2i", 0.4056, 0.3499, 0.3226], ["O", "2i", 0.4173, 0.3655, 0.6333]]}}, "values": {"volume_Å3_per_atom": 9.87, "density_g_per_cm3": 4.79, "formation_energy_eV_per_atom": -2.475, "band_gap_eV": 0.0, "magnetic_order": "ferromagnetic", "net_spin_moment_μB_per_formula_unit": 7.0, "largest_atomic_spin_moment_μB": 1.19}, "measured": ["Measured at an unlisted temperature: a = 5.472 Å, b = 7.002 Å, c = 8.352 Å, α = 69.50°, β = 75.09° and γ = 71.01° (Journal of Solid State Chemistry, 1991; COD 1008536). The relaxed volume is 1.2% smaller. In the measured cell, the relaxed fractional coordinates put every atom within 0.06 Å of its measured place."], "notes_on_the_results": {"notes": ["Relaxed V₅O₉: space group P-1, 28 atoms in the primitive cell, 9.87 Å³ per atom, 4.79 g/cm³", "Neighbours: V1, V2, V3, V4, V5 and V6 have 6 O at 1.79 to 2.12 Å [VO₆ octahedron, uneven bonds, angles 77 to 105°]. O1, O2, O3, O4, O5 and O7 have 3 V at 1.79 to 2.05 Å. O6 and O9 have 4 V at 1.95 to 2.12 Å. O8 has 4 V (2 at 2.01, 1 at 2.05 and 1 at 2.12 Å). The shortest V–V distance is 2.75 Å.", "Formation energy: −2.475 eV per atom, from bcc V (space group Im-3m) and O₂ molecules.", "Magnetism: ferromagnetic, with a net moment of 7.00 μB per formula unit (μ₀M = 0.590 T). The moments within atomic spheres, whose radii are about 0.4 of each atom's shortest bond and so grow with it, are V1 1.17, V2 1.19, V3 0.98, V4 1.04, V5 1.07, V6 1.14, O1 −0.08, O2 −0.06, O3 −0.05, O4 −0.08, O5 −0.06, O7 −0.06 μB.", "This is the lowest state found from 25 collinear starts. On the structure relaxed from parallel spins, rougher runs with fewer k-points give the states these energies in meV per V, by the share of pairs that are opposed: parallel, 0; all of V3–V4 at 2.75 Å, none of V3–V6 at 2.91 Å, none of V4–V5 at 2.98 Å, none of V2–V4 at 3.43 Å, none of V4–V6 at 3.47 Å and none of V2–V5 at 3.56 Å, +27; none of V3–V4 at 2.75 Å, all of V3–V6 at 2.91 Å, none of V4–V5 at 2.98 Å, none of V2–V4 at 3.43 Å, none of V4–V6 at 3.47 Å and none of V2–V5 at 3.56 Å, +37. With each relaxed and with the full k-points, the best other state lies 23 meV per V higher. The list leaves out further states, from +42 up.", "Band gap (vdW-DF-cx): none, so it is a metal. The density of states at the Fermi level, averaged over about 0.1 eV, is 0.49 per eV per atom. Its spin polarisation is 100%, in favour of the majority spin. It is a half-metal: the minority spin has a gap of 2.68 eV, with the Fermi level 2.54 eV above the gap's lower edge."]}, "run_times": {"this_calculation": ["The learned potential PET-OMat, first guess at the structure, which DFT may not use (28 atoms): 11 s on 4 vCPUs (AMD EPYC).", "VASP, vdW-DF-cx single point, 33 runs: from 3.7 min (28 atoms, 60 k-points, light settings) to 4.3 h (56 atoms, 30 k-points, spin-polarised, light settings) on 32 vCPUs, summing to 24 h.", "The learned potential PET-OMat, finite-difference Hessian to precondition DFT's relaxation, 5 runs: from 17 s (28 atoms) to 28 s (56 atoms) on 4 vCPUs (AMD EPYC), summing to 2.0 min.", "VASP, vdW-DF-cx relaxation, 5 runs (spin-polarised): from 82 min (28 atoms, 90 k-points, 7 steps) to 7.1 h (56 atoms, 96 k-points, 7 steps) on 32 vCPUs (AMD EPYC), summing to 24 h.", "VASP, vdW-DF-cx single point with band energies (28 atoms, 192 k-points, bands at 304 k-points, spin-polarised): 94 min on 32 vCPUs (AMD EPYC).", "Together these used 1568 vCPU-hours."]}}